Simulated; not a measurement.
{"formula": "Ba2ZnWO6", "space_group": "Fm-3m", "property": "relaxed structure and ground state", "method": {"name": "BEEF-vdW", "program": "VASP 6.6.1", "in_general": "The crystal is relaxed with density functional theory in VASP, a plane-wave PAW code, using BEEF-vdW, a nonlocal van der Waals functional that was trained on molecules, solids and surfaces, with spin. DFT starts from a learned potential's guess (PET-MAD or PET-OMat) where that lies near the starting structure, and from the starting structure too where the guess goes far. A few collinear magnetic orders are tried wherever a moment survives, and the relaxation keeps the starting symmetry unless such an order lowers it. All this is at 0 K, for perfectly ordered crystals, without zero-point energy, spin–orbit coupling or a Hubbard U. VASP gives the energies, forces and stresses, and our own optimiser moves the atoms and the cell, with the stress corrected for the finite cutoff."}, "structure": {"cell": {"a": 8.229}, "sites": [["Ba", "8c", 0.25, 0.25, 0.25], ["Zn", "4a", 0, 0, 0], ["W", "4b", 0.5, 0.5, 0.5], ["O", "24e", 0.2637, 0, 0]], "relaxed_in": "BEEF-vdW", "starting_structure": "a calculated one from the Materials Project", "before_relaxation": {"space_group": "Fm-3m", "cell": {"a": 8.261}, "sites": [["Ba", "8c", 0.25, 0.25, 0.25], ["Zn", "4a", 0, 0, 0], ["W", "4b", 0.5, 0.5, 0.5], ["O", "24e", 0.2623, 0, 0]]}}, "values": {"volume_Å3_per_atom": 13.93, "density_g_per_cm3": 7.39, "formation_energy_eV_per_atom": -2.49, "band_gap_eV": 3.09, "least_direct_gap_eV": 3.13, "magnetic_order": "none"}, "notes_on_the_results": {"notes": ["Relaxed Ba₂ZnWO₆: space group Fm-3m, 10 atoms in the primitive cell, 13.93 Å³ per atom, 7.39 g/cm³", "Neighbours: Ba has 12 O at 2.91 Å [BaO₁₂ cuboctahedron]. Zn has 6 O at 2.17 Å [ZnO₆ octahedron]. W has 6 O at 1.94 Å [WO₆ octahedron]. O has 1 W at 1.94 Å, 1 Zn at 2.17 Å (W–O–Zn 180°) and 4 Ba at 2.91 Å. The shortest Ba–Zn distance is 3.56 Å and Ba–W 3.56 Å.", "Formation energy: −2.490 eV per atom, from bcc Ba (space group Im-3m), hcp Zn (space group P6_3/mmc), bcc W (space group Im-3m) and O₂ molecules.", "Magnetism: no moments survive from a start with parallel spins.", "Band gap (BEEF-vdW): 3.09 eV, indirect, from Γ to X. The least direct gap is 3.13 eV, at X."]}, "run_times": {"this_calculation": ["VASP, BEEF-vdW single point, 2 runs (10 atoms): 44 s (4×4×4 k-mesh, spin-polarised, light settings) and 49 s (5×5×5 k-mesh) on 16 vCPUs (AMD EPYC).", "The learned potential PET-OMat, finite-difference Hessian to precondition DFT's relaxation (10 atoms): 7 s on 4 vCPUs (AMD EPYC).", "VASP, BEEF-vdW relaxation (10 atoms, 4×4×4 k-mesh, 3 steps): 1.7 min on 16 vCPUs (Intel Xeon).", "VASP, BEEF-vdW single point with band energies (10 atoms, 4×4×4 k-mesh, bands at 51 k-points): 93 s on 16 vCPUs (Intel Xeon).", "Together these used 77 vCPU-minutes."]}}